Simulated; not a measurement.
{"material": "Hf₂Ga₃ on InGaP₂(001)", "family": "metallic compounds on III–V and II–VI semiconductors", "design": {"semiconductor": "InGaP2", "face": "(001)", "contact": "Hf2Ga3"}, "name": "Hf₂Ga₃ on InGaP₂(001)", "semiconductor": "InGaP2", "semiconductor_face": "(001)", "contact": "Hf2Ga3", "contact_structure": "relaxed from COD 1522706", "contact_space_group": "Fdd2", "spin": "none, so any magnetic order is left out", "terminating_element": null, "segregated_element": null, "method": "Periodic cells of alternating semiconductor and contact, each with two interfaces and its own orientation of the contact, which takes the strain. The learned potential PET-MAD chose each cell's endings and arrangement. Our DFT code then relaxed all but the semiconductor's middle in r²SCAN (PAW, 480 eV). A barrier joins r²SCAN's Fermi level to the bulk's HSE06 band edges through the electrostatic potential in that middle, with spin–orbit coupling in the valence edge. It and the interface energy are means of the cell's two interfaces. The interface energy is against the bulk semiconductor and the strained contact, whose strain energy is the learned potential's, at the chemical potentials given, which are in the middle of any range that is left free, and against the pure element for any added atoms. That with no reservoir has each cell at the potentials that favour it least, of those that the two crystals allow with the difference between the two mixed elements held as given. A relaxation has settled once its forces are under 0.12 eV/Å and the next step promises under 0.03 eV, or once they are under 0.35 eV/Å and two steps have gained under 0.03 eV.", "check_against_measurements": {"summary": "This method failed its comparison with measurements on such contacts. Against 47 published barriers of cleanly laid contacts on III–V crystals, nearly all pure metals and two on an antimony-covered face, it was 0.30 eV off (root mean square), and 0.19 eV too low on average. The difference between two contacts on one crystal was 0.22 eV off, which is worse than the 0.17 eV of predicting none, though the difference between two semiconductors under one metal did beat that. These compounds, the ordered alloys and interface energies are unchecked. So these values are this method's, and aren't known to be a real contact's.", "properties": {}}, "notes": ["every interface is clean and at 0 K; the search lets the outer 3 to 4 Å of each crystal mix, which for a reactive metal can take up most or all of the contact, as that may be only 11 Å thick", "the search is short and can miss the lowest arrangement, and the barriers have no image lowering or band bending", "the k-mesh is shifted to leave out the zone's centre, so states at a band's very edge aren't sampled; a negative barrier means that the Fermi level lies in the band, and its size is rough", "VASP supplied the band edges' small steps from the k-mesh to the true extrema, and the spin–orbit shift", "the two mixed elements' chemical potentials differ as the energies of formation of InP and GaP do, or as nearly as the contact allows", "InGaP₂ is an ordered crystal, which stands for the alloy with equal parts"], "caution": "Some of these results are doubtful; see the notes after them.", "electron_barrier_eV": 0.76, "hole_barrier_eV": 0.97, "hse06_band_gap_eV": 1.73, "interface_energy_J_per_m2": 0.38, "interface_energy_with_no_reservoir_J_per_m2": 0.89, "values_are": "means over the cells", "cells_without_a_result": 0, "barrier_standard_error_eV": 0.07, "barrier_standard_error_is": "from these cells' scatter", "chemical_potentials_against_the_elements_eV": {"In": -0.32, "Ga": -0.61, "P": -0.38, "Hf": -0.48}, "cells": [{"contact_face": "(111)", "contact_strains_percent": [4.5, -1.8], "area_angstrom2": 80.1, "formula": "Ga57Hf32In20P45", "electron_barrier_eV": 0.97, "hole_barrier_eV": 0.77, "interface_energy_J_per_m2": 0.32, "k_mesh": [6, 2, 1], "largest_force_eV_per_angstrom": 0.11, "relaxation_settled": true, "thickest_mixed_layer_angstrom": 2.8, "contact_atoms": 69, "contact_atoms_over_3.6_angstrom_from_the_semiconductors": 41, "structure_from_the_learned_potential": {"lattice_angstrom": [[4.002, 4.002, 0.0], [-12.006, 8.004, 0.0], [-5.267, 2.738, 39.631]], "species": ["Ga", "Ga", "Hf", "Hf", "Ga", "Ga", "Ga", "Ga", "Hf", "Hf", "Ga", "Hf", "Ga", "Hf", "Hf", "P", "P", "Hf", "P", "P", "P", "In", "In", "In", "In", "In", "P", "P", "P", "P", "P", "Ga", "Ga", "Ga", "Ga", "Ga", "P", "P", "P", "P", "P", "In", "In", "In", "In", "In", "P", "P", "P", "P", "P", "Ga", "Ga", "Ga", "Ga", "Ga", "P", "P", "P", "P", "P", "In", "In", "In", "In", "In", "P", "P", "P", "P", "P", "Ga", "Ga", "Ga", "Ga", "Ga", "P", "P", "P", "P", "P", "In", "In", "In", "In", "In", "P", "P", "P", "P", "P", "Ga", "Ga", "Hf", "Ga", "Ga", "P", "P", "Hf", "Ga", "P", "Hf", "Hf", "P", "Hf", "P", "Ga", "Hf", "Ga", "Hf", "Hf", "Ga", "Ga", "Ga", "Ga", "Ga", "Hf", "Ga", "Hf", "Ga", "Ga", "Ga", "Hf", "Hf", "Ga", "Ga", "Hf", "Hf", "Hf", "Hf", "Ga", "Ga", "Ga", "Ga", "Ga", "Ga", "Hf", "Hf", "Ga", "Ga", "Ga", "Ga", "Hf", "Hf", "Ga", "Ga", "Hf", "Hf", "Hf", "Hf", "Ga", "Ga", "Ga", "Ga"], "cartesian_positions_angstrom": [[-6.249, 10.55, -15.337], [-2.172, 4.542, -15.303], [-7.6, 7.985, -15.162], [0.446, 6.005, -15.124], [-7.195, 5.184, -15.075], [0.8, 3.241, -15.0], [-4.824, 7.07, -14.864], [-0.862, 1.05, -14.869], [-10.29, 8.812, -13.509], [-2.242, 6.838, -13.464], [-3.946, 4.5, -12.991], [-5.212, 9.461, -12.97], [-7.904, 10.39, -12.92], [-1.263, 3.689, -12.764], [-6.125, 6.148, -12.707], [-8.027, 7.881, -12.582], [0.156, 6.002, -12.548], [2.02, 4.194, -12.51], [0.398, 2.049, -11.811], [-3.026, 8.091, -11.348], [-5.17, 7.815, -10.992], [-1.963, 5.285, -10.118], [-6.05, 10.169, -10.078], [-1.969, 1.899, -9.896], [1.96, 2.746, -9.781], [-6.008, 5.754, -9.542], [-7.998, 10.04, -8.417], [-0.077, 5.994, -8.414], [-3.848, 5.876, -8.332], [-8.136, 6.053, -8.295], [0.01, 2.071, -8.273], [-8.003, 8.053, -7.029], [-4.004, 3.928, -7.008], [-4.008, 7.975, -7.053], [0.044, 0.028, -7.034], [-0.017, 4.053, -6.995], [-9.987, 8.012, -5.71], [-2.016, 8.001, -5.727], [-5.999, 7.997, -5.734], [2.023, 4.011, -5.726], [-2.013, 3.994, -5.691], [-6.003, 10.005, -4.164], [-2.001, 6.003, -4.164], [-6.003, 6.003, -4.164], [2.001, 2.001, -4.164], [-2.001, 2.001, -4.164], [-8.004, 6.003, -2.616], [0.0, 6.003, -2.616], [-4.002, 6.003, -2.616], [-8.004, 10.005, -2.616], [0.0, 2.001, -2.616], [-8.004, 8.004, -1.308], [-4.002, 4.002, -1.308], [-4.002, 8.004, -1.308], [0.0, 0.0, -1.308], [0.0, 4.002, -1.308], [-10.005, 8.004, 0.0], [-2.001, 8.004, 0.0], [-6.003, 8.004, 0.0], [2.001, 4.002, 0.0], [-2.001, 4.002, 0.0], [-6.003, 10.005, 1.549], [-2.001, 6.003, 1.549], [-6.003, 6.003, 1.549], [2.001, 2.001, 1.549], [-2.001, 2.001, 1.549], [-8.004, 6.003, 3.098], [0.0, 6.003, 3.098], [-4.002, 6.003, 3.098], [-8.004, 10.005, 3.098], [0.0, 2.001, 3.098], [-8.004, 8.004, 4.406], [-4.002, 4.002, 4.406], [-4.002, 8.004, 4.406], [0.0, 0.0, 4.406], [0.0, 4.002, 4.406], [-10.004, 7.967, 5.724], [-1.983, 8.009, 5.737], [-5.999, 8.02, 5.664], [1.99, 3.995, 5.731], [-2.013, 3.977, 5.707], [-9.916, 9.97, 7.263], [-2.126, 5.97, 7.248], [-2.148, 1.998, 7.278], [-6.04, 6.072, 7.257], [-5.884, 9.946, 7.298], [-0.035, 2.113, 8.693], [-7.954, 6.126, 8.85], [-7.927, 9.915, 8.881], [-4.044, 6.044, 8.875], [-0.139, 6.084, 9.009], [0.079, 0.067, 9.753], [-3.374, 8.091, 9.865], [-0.186, 3.962, 10.478], [-4.693, 4.234, 10.337], [-2.662, 2.471, 10.936], [2.24, 4.072, 11.296], [-10.23, 8.329, 11.376], [-7.814, 9.319, 11.466], [-5.113, 8.819, 11.508], [-7.146, 6.92, 11.868], [-6.516, 4.559, 12.612], [-2.95, 4.42, 12.782], [-0.522, 3.827, 13.011], [1.473, 2.309, 13.054], [-4.223, 6.442, 13.09], [-7.931, 11.864, 13.245], [-9.324, 6.882, 13.377], [-0.778, 6.407, 13.386], [-2.051, 1.575, 13.761], [-6.047, 7.648, 14.158], [-8.202, 9.426, 14.241], [-3.815, 9.206, 15.049], [-5.191, 4.948, 15.266], [-0.05, 3.087, 15.478], [2.575, 3.325, 15.496], [-2.902, 6.602, 15.499], [-2.506, 3.842, 15.656], [-10.78, 8.626, 15.81], [-6.207, 9.863, 15.95], [-0.182, 5.769, 15.821], [-8.137, 7.615, 16.055], [-1.663, 1.506, 17.24], [-5.58, 7.362, 17.233], [1.078, 2.844, 17.72], [-7.043, 4.831, 17.547], [-8.356, 9.884, 17.764], [-4.411, 3.816, 17.769], [-1.083, 4.549, 18.19], [-9.106, 6.563, 18.464], [-3.242, 6.306, 18.291], [-11.352, 8.373, 18.517], [-3.106, 2.033, 19.536], [-7.0, 8.115, 19.498], [-0.46, 2.316, 19.865], [-4.367, 8.214, 19.856], [-5.8, 5.652, 20.048], [2.195, 3.652, 20.128], [-9.314, 8.874, 20.276], [-1.387, 6.862, 20.236], [-3.113, 4.659, 20.297], [-7.15, 10.653, 20.386], [-0.654, 4.518, 21.701], [-8.639, 6.495, 21.691], [-2.07, 1.903, 21.989], [-6.058, 7.897, 22.009], [0.589, 0.905, 22.122], [-3.417, 6.867, 22.14], [-4.103, 3.647, 22.782], [-8.11, 9.631, 22.798], [-6.322, 5.367, 22.733], [1.651, 3.389, 22.801], [-2.099, 5.156, 24.009], [-10.076, 7.174, 23.996]]}, "structure_relaxed_in_r2scan": {"lattice_angstrom": [[4.002, 4.002, 0.0], [-12.006, 8.004, 0.0], [-5.307, 2.747, 39.646]], "species": ["Ga", "Ga", "Hf", "Hf", "Ga", "Ga", "Ga", "Ga", "Hf", "Hf", "Ga", "Hf", "Ga", "Hf", "Hf", "P", "P", "Hf", "P", "P", "P", "In", "In", "In", "In", "In", "P", "P", "P", "P", "P", "Ga", "Ga", "Ga", "Ga", "Ga", "P", "P", "P", "P", "P", "In", "In", "In", "In", "In", "P", "P", "P", "P", "P", "Ga", "Ga", "Ga", "Ga", "Ga", "P", "P", "P", "P", "P", "In", "In", "In", "In", "In", "P", "P", "P", "P", "P", "Ga", "Ga", "Ga", "Ga", "Ga", "P", "P", "P", "P", "P", "In", "In", "In", "In", "In", "P", "P", "P", "P", "P", "Ga", "Ga", "Hf", "Ga", "Ga", "P", "P", "Hf", "Ga", "P", "Hf", "Hf", "P", "Hf", "P", "Ga", "Hf", "Ga", "Hf", "Hf", "Ga", "Ga", "Ga", "Ga", "Ga", "Hf", "Ga", "Hf", "Ga", "Ga", "Ga", "Hf", "Hf", "Ga", "Ga", "Hf", "Hf", "Hf", "Hf", "Ga", "Ga", "Ga", "Ga", "Ga", "Ga", "Hf", "Hf", "Ga", "Ga", "Ga", "Ga", "Hf", "Hf", "Ga", "Ga", "Hf", "Hf", "Hf", "Hf", "Ga", "Ga", "Ga", "Ga"], "cartesian_positions_angstrom": [[-6.197, 10.56, -15.35], [-2.132, 4.55, -15.319], [-7.544, 8.02, -15.187], [0.48, 6.015, -15.124], [-7.191, 5.202, -15.068], [0.802, 3.228, -14.988], [-4.808, 7.088, -14.86], [-0.848, 1.023, -14.879], [-10.282, 8.831, -13.5], [-2.24, 6.859, -13.487], [-3.936, 4.483, -13.001], [-5.182, 9.476, -12.964], [-7.893, 10.388, -12.992], [-1.279, 3.7, -12.75], [-6.102, 6.16, -12.679], [-8.034, 7.89, -12.621], [0.138, 6.026, -12.551], [1.956, 4.164, -12.529], [0.391, 2.046, -11.802], [-3.023, 8.047, -11.332], [-5.173, 7.828, -10.93], [-1.986, 5.237, -10.11], [-6.056, 10.196, -10.102], [-1.982, 1.839, -9.882], [1.952, 2.742, -9.77], [-6.012, 5.751, -9.538], [-7.996, 10.044, -8.417], [-0.091, 5.998, -8.412], [-3.848, 5.88, -8.331], [-8.144, 6.048, -8.302], [-0.002, 2.073, -8.262], [-8.007, 8.048, -7.039], [-4.014, 3.933, -7.008], [-4.014, 7.98, -7.051], [0.042, 0.028, -7.032], [-0.03, 4.06, -6.988], [-9.988, 8.012, -5.709], [-2.017, 8.002, -5.72], [-6.008, 7.999, -5.734], [2.016, 4.011, -5.725], [-2.023, 3.996, -5.686], [-6.003, 10.005, -4.164], [-2.001, 6.003, -4.164], [-6.003, 6.003, -4.164], [2.001, 2.001, -4.164], [-2.001, 2.001, -4.164], [-8.004, 6.003, -2.616], [0.0, 6.003, -2.616], [-4.002, 6.003, -2.616], [-8.004, 10.005, -2.616], [0.0, 2.001, -2.616], [-8.004, 8.004, -1.308], [-4.002, 4.002, -1.308], [-4.002, 8.004, -1.308], [0.0, 0.0, -1.308], [0.0, 4.002, -1.308], [-10.005, 8.004, 0.0], [-2.001, 8.004, 0.0], [-6.003, 8.004, 0.0], [2.001, 4.002, 0.0], [-2.001, 4.002, 0.0], [-6.003, 10.005, 1.549], [-2.001, 6.003, 1.549], [-6.003, 6.003, 1.549], [2.001, 2.001, 1.549], [-2.001, 2.001, 1.549], [-8.004, 6.003, 3.098], [0.0, 6.003, 3.098], [-4.002, 6.003, 3.098], [-8.004, 10.005, 3.098], [0.0, 2.001, 3.098], [-8.004, 8.004, 4.406], [-4.002, 4.002, 4.406], [-4.002, 8.004, 4.406], [0.0, 0.0, 4.406], [0.0, 4.002, 4.406], [-10.004, 7.962, 5.725], [-1.986, 8.009, 5.747], [-6.0, 8.015, 5.665], [1.997, 3.994, 5.723], [-2.01, 3.994, 5.703], [-9.89, 9.974, 7.247], [-2.148, 5.968, 7.265], [-2.137, 2.007, 7.245], [-6.024, 6.075, 7.271], [-5.851, 9.936, 7.298], [-0.025, 2.126, 8.67], [-7.933, 6.112, 8.859], [-7.91, 9.919, 8.852], [-4.045, 6.013, 8.909], [-0.098, 6.08, 8.977], [0.138, 0.063, 9.703], [-3.4, 8.066, 9.906], [0.002, 3.963, 10.407], [-4.728, 4.189, 10.367], [-2.548, 2.593, 10.859], [2.369, 4.071, 11.316], [-10.219, 8.365, 11.339], [-7.828, 9.306, 11.437], [-5.122, 8.744, 11.59], [-7.088, 6.901, 11.816], [-6.51, 4.558, 12.657], [-2.954, 4.429, 12.735], [-0.531, 3.85, 12.922], [1.449, 2.302, 13.019], [-4.218, 6.419, 13.173], [-7.925, 11.829, 13.212], [-9.307, 6.884, 13.349], [-0.764, 6.429, 13.512], [-2.042, 1.598, 13.716], [-6.089, 7.633, 14.18], [-8.239, 9.422, 14.254], [-3.854, 9.206, 15.127], [-5.226, 4.992, 15.297], [-0.092, 3.125, 15.465], [2.528, 3.35, 15.437], [-2.869, 6.595, 15.564], [-2.538, 3.816, 15.636], [-10.832, 8.632, 15.778], [-6.254, 9.87, 15.957], [-0.178, 5.738, 15.873], [-8.182, 7.628, 16.052], [-1.693, 1.49, 17.232], [-5.611, 7.37, 17.225], [1.05, 2.832, 17.705], [-7.026, 4.822, 17.571], [-8.383, 9.901, 17.746], [-4.401, 3.841, 17.737], [-1.117, 4.539, 18.232], [-9.09, 6.567, 18.46], [-3.261, 6.34, 18.344], [-11.331, 8.393, 18.52], [-3.097, 2.056, 19.527], [-7.001, 8.123, 19.513], [-0.478, 2.309, 19.85], [-4.404, 8.216, 19.844], [-5.823, 5.639, 20.066], [2.174, 3.633, 20.123], [-9.328, 8.858, 20.274], [-1.39, 6.846, 20.23], [-3.139, 4.651, 20.313], [-7.15, 10.653, 20.39], [-0.682, 4.5, 21.688], [-8.641, 6.477, 21.694], [-2.07, 1.895, 21.96], [-6.064, 7.887, 22.001], [0.581, 0.931, 22.132], [-3.428, 6.912, 22.159], [-4.114, 3.646, 22.794], [-8.115, 9.64, 22.809], [-6.308, 5.401, 22.76], [1.65, 3.411, 22.788], [-2.106, 5.208, 24.007], [-10.07, 7.228, 24.008]]}}, {"contact_face": "(111)", "contact_strains_percent": [4.5, -1.8], "area_angstrom2": 80.1, "formula": "Ga59Hf33In20P46", "electron_barrier_eV": 0.62, "hole_barrier_eV": 1.11, "interface_energy_J_per_m2": 0.35, "rough_electron_barriers_at_the_semiconductors_upper_and_lower_faces_from_the_field_in_its_middle_eV": [0.52, 0.72], "k_mesh": [6, 2, 1], "largest_force_eV_per_angstrom": 0.08, "relaxation_settled": true, "thickest_mixed_layer_angstrom": 2.8, "contact_atoms": 72, "contact_atoms_over_3.6_angstrom_from_the_semiconductors": 48, "structure_from_the_learned_potential": {"lattice_angstrom": [[-4.002, 4.002, 0.0], [-12.006, -8.004, 0.0], [4.605, 3.843, 40.4]], "species": ["Ga", "Ga", "Hf", "Ga", "Hf", "Ga", "Ga", "Ga", "Hf", "Ga", "Hf", "Ga", "Hf", "Hf", "P", "Hf", "Hf", "Ga", "P", "P", "P", "P", "P", "Hf", "In", "In", "In", "In", "In", "P", "P", "P", "P", "P", "Ga", "Ga", "Ga", "Ga", "Ga", "P", "P", "P", "P", "P", "In", "In", "In", "In", "In", "P", "P", "P", "P", "P", "Ga", "Ga", "Ga", "Ga", "Ga", "P", "P", "P", "P", "P", "In", "In", "In", "In", "In", "P", "P", "P", "P", "P", "Ga", "Ga", "Ga", "Ga", "Ga", "P", "P", "P", "P", "P", "In", "In", "In", "In", "In", "P", "P", "P", "P", "P", "Ga", "Ga", "Ga", "Ga", "Ga", "P", "Hf", "Hf", "P", "P", "P", "P", "Hf", "Hf", "Ga", "Ga", "Hf", "Hf", "Hf", "Hf", "Ga", "Ga", "Ga", "Ga", "Ga", "Ga", "Hf", "Hf", "Ga", "Ga", "Ga", "Ga", "Hf", "Hf", "Ga", "Ga", "Hf", "Hf", "Hf", "Hf", "Ga", "Ga", "Ga", "Ga", "Ga", "Ga", "Hf", "Hf", "Ga", "Ga", "Ga", "Ga", "Hf", "Hf", "Ga", "Ga", "Hf", "Hf", "Hf", "Hf", "Ga", "Ga", "Ga", "Ga"], "cartesian_positions_angstrom": [[-3.518, 2.494, -16.01], [-9.583, -1.581, -15.823], [-12.939, -6.885, -15.768], [-10.139, -6.502, -15.61], [-6.919, -2.911, -15.538], [-4.182, -2.322, -15.51], [-5.938, -0.172, -15.402], [-12.001, -4.141, -15.408], [-5.748, 2.313, -14.068], [-3.138, 0.655, -14.046], [-11.732, -1.633, -13.858], [-9.351, -3.298, -13.625], [-8.36, -0.356, -13.652], [-14.47, -4.617, -13.544], [-0.747, 0.574, -13.208], [-11.16, -5.456, -13.17], [-5.104, -0.865, -12.811], [-6.92, -2.915, -12.702], [-7.157, 1.446, -12.144], [-4.079, 1.52, -12.148], [-13.261, -2.619, -11.961], [-10.086, -1.01, -11.826], [-12.935, -4.722, -11.5], [-8.308, 0.192, -10.36], [-5.917, 2.677, -10.007], [-5.921, -1.349, -10.008], [-10.099, -2.662, -9.832], [-2.018, 1.56, -9.882], [-10.021, -5.464, -9.759], [-7.992, -1.869, -8.458], [-3.983, -2.068, -8.382], [-4.026, 2.004, -8.371], [-12.007, -2.006, -8.299], [-12.011, -6.051, -8.293], [-12.048, -4.026, -7.008], [-7.973, -4.0, -7.051], [-8.019, -0.001, -6.968], [-4.014, 0.037, -7.049], [0.051, -0.026, -7.009], [-14.0, -4.014, -5.676], [-9.99, -3.982, -5.744], [-10.015, 0.02, -5.713], [-5.997, -0.009, -5.729], [-2.003, -0.018, -5.741], [-2.001, 2.001, -4.164], [-10.005, -6.003, -4.164], [-10.005, -2.001, -4.164], [-6.003, -2.001, -4.164], [-6.003, 2.001, -4.164], [-12.006, -6.003, -2.616], [-12.006, -2.001, -2.616], [-8.004, -2.001, -2.616], [-4.002, -2.001, -2.616], [-4.002, 2.001, -2.616], [-12.006, -4.002, -1.308], [-8.004, -4.002, -1.308], [-8.004, 0.0, -1.308], [-4.002, 0.0, -1.308], [0.0, 0.0, -1.308], [-14.007, -4.002, 0.0], [-10.005, -4.002, 0.0], [-10.005, 0.0, 0.0], [-6.003, 0.0, 0.0], [-2.001, 0.0, 0.0], [-2.001, 2.001, 1.549], [-10.005, -6.003, 1.549], [-10.005, -2.001, 1.549], [-6.003, -2.001, 1.549], [-6.003, 2.001, 1.549], [-12.006, -6.003, 3.098], [-12.006, -2.001, 3.098], [-8.004, -2.001, 3.098], [-4.002, -2.001, 3.098], [-4.002, 2.001, 3.098], [-12.006, -4.002, 4.406], [-8.004, -4.002, 4.406], [-8.004, 0.0, 4.406], [-4.002, 0.0, 4.406], [0.0, 0.0, 4.406], [-13.993, -4.084, 5.69], [-10.021, -4.022, 5.751], [-10.007, 0.068, 5.708], [-5.978, -0.013, 5.735], [-2.019, 0.004, 5.721], [-10.085, -1.93, 7.207], [-5.931, 2.007, 7.243], [-10.065, -6.122, 7.228], [-5.896, -1.979, 7.327], [-1.998, 1.976, 7.328], [-8.025, -1.865, 8.69], [-12.004, -6.264, 8.857], [-12.101, -1.962, 8.868], [-4.024, 2.193, 8.895], [-3.836, -2.041, 8.962], [-11.265, -4.151, 9.562], [-8.836, -3.772, 9.718], [-4.011, 0.166, 9.947], [-8.191, -0.166, 10.312], [-15.852, -4.031, 10.757], [-5.838, -0.32, 11.398], [-12.67, -1.957, 11.64], [-3.015, -1.946, 11.698], [-11.988, -4.446, 11.727], [-2.34, 0.603, 11.794], [-10.29, -1.483, 12.064], [-8.368, -3.363, 12.078], [-14.132, -4.935, 12.954], [-8.016, -0.857, 13.02], [-5.374, -2.241, 13.274], [-11.407, -6.294, 13.28], [-4.472, 0.482, 13.52], [-10.467, -3.587, 13.647], [-1.135, -0.369, 13.977], [-7.137, -4.251, 14.199], [-13.019, -2.497, 14.366], [-6.933, 1.487, 14.36], [-2.545, 1.68, 15.285], [-8.659, -2.223, 15.397], [-14.901, -3.703, 15.658], [-8.832, 0.392, 15.672], [-6.191, -1.011, 15.866], [-12.198, -5.045, 15.905], [-3.421, -0.519, 16.051], [-9.418, -4.532, 16.119], [-5.162, 1.698, 16.161], [-11.23, -2.339, 16.193], [-1.059, 0.192, 17.502], [-7.032, -3.803, 17.481], [-14.486, -5.25, 17.789], [-8.451, -1.215, 17.79], [-13.484, -2.633, 17.939], [-7.421, 1.402, 17.929], [-4.166, 0.687, 18.588], [-10.169, -3.314, 18.604], [-5.917, -1.5, 18.59], [-11.959, -5.518, 18.628], [-5.698, 2.741, 19.764], [-11.735, -1.254, 19.722], [-1.87, 1.366, 20.101], [-7.824, -2.602, 20.042], [-9.262, -0.02, 20.268], [-15.274, -4.032, 20.366], [-12.492, -3.587, 20.439], [-6.474, 0.425, 20.441], [-4.267, -1.352, 20.552], [-10.303, -5.364, 20.564], [-4.119, 1.148, 21.92], [-10.077, -2.805, 21.79], [-1.537, -0.27, 22.27], [-7.503, -4.258, 22.156], [-12.58, -5.633, 22.373], [-6.481, -1.623, 22.341], [-7.239, 1.648, 22.966], [-13.224, -2.368, 22.943], [-8.97, -0.545, 22.963], [-15.062, -4.544, 23.118], [-4.719, -0.326, 24.194], [-10.744, -4.288, 23.92]]}, "structure_relaxed_in_r2scan": {"lattice_angstrom": [[-4.002, 4.002, 0.0], [-12.006, -8.004, 0.0], [4.563, 3.837, 40.38]], "species": ["Ga", "Ga", "Hf", "Ga", "Hf", "Ga", "Ga", "Ga", "Hf", "Ga", "Hf", "Ga", "Hf", "Hf", "P", "Hf", "Hf", "Ga", "P", "P", "P", "P", "P", "Hf", "In", "In", "In", "In", "In", "P", "P", "P", "P", "P", "Ga", "Ga", "Ga", "Ga", "Ga", "P", "P", "P", "P", "P", "In", "In", "In", "In", "In", "P", "P", "P", "P", "P", "Ga", "Ga", "Ga", "Ga", "Ga", "P", "P", "P", "P", "P", "In", "In", "In", "In", "In", "P", "P", "P", "P", "P", "Ga", "Ga", "Ga", "Ga", "Ga", "P", "P", "P", "P", "P", "In", "In", "In", "In", "In", "P", "P", "P", "P", "P", "Ga", "Ga", "Ga", "Ga", "Ga", "P", "Hf", "Hf", "P", "P", "P", "P", "Hf", "Hf", "Ga", "Ga", "Hf", "Hf", "Hf", "Hf", "Ga", "Ga", "Ga", "Ga", "Ga", "Ga", "Hf", "Hf", "Ga", "Ga", "Ga", "Ga", "Hf", "Hf", "Ga", "Ga", "Hf", "Hf", "Hf", "Hf", "Ga", "Ga", "Ga", "Ga", "Ga", "Ga", "Hf", "Hf", "Ga", "Ga", "Ga", "Ga", "Hf", "Hf", "Ga", "Ga", "Hf", "Hf", "Hf", "Hf", "Ga", "Ga", "Ga", "Ga"], "cartesian_positions_angstrom": [[-3.473, 2.524, -15.988], [-9.577, -1.556, -15.858], [-12.906, -6.83, -15.733], [-10.091, -6.528, -15.561], [-6.906, -2.892, -15.54], [-4.169, -2.365, -15.54], [-5.906, -0.166, -15.386], [-11.972, -4.116, -15.393], [-5.792, 2.357, -14.082], [-3.137, 0.683, -14.022], [-11.742, -1.608, -13.869], [-9.327, -3.266, -13.628], [-8.333, -0.363, -13.662], [-14.482, -4.592, -13.504], [-0.791, 0.634, -13.181], [-11.12, -5.417, -13.151], [-5.14, -0.803, -12.775], [-6.959, -2.936, -12.713], [-7.243, 1.477, -12.179], [-4.105, 1.601, -12.157], [-13.23, -2.637, -11.96], [-10.095, -1.014, -11.848], [-12.919, -4.724, -11.462], [-8.292, 0.15, -10.402], [-5.907, 2.628, -10.028], [-5.926, -1.434, -9.994], [-10.098, -2.656, -9.827], [-2.03, 1.498, -9.871], [-10.042, -5.45, -9.792], [-7.993, -1.899, -8.436], [-3.967, -2.07, -8.378], [-4.031, 1.995, -8.359], [-12.027, -1.997, -8.31], [-12.021, -6.047, -8.292], [-12.056, -4.023, -7.016], [-7.982, -4.0, -7.049], [-8.023, -0.006, -6.983], [-4.022, 0.019, -7.048], [0.048, -0.028, -7.015], [-14.007, -4.012, -5.674], [-10.001, -3.986, -5.738], [-10.019, 0.015, -5.708], [-6.0, -0.011, -5.718], [-2.005, -0.013, -5.733], [-2.001, 2.001, -4.164], [-10.005, -6.003, -4.164], [-10.005, -2.001, -4.164], [-6.003, -2.001, -4.164], [-6.003, 2.001, -4.164], [-12.006, -6.003, -2.616], [-12.006, -2.001, -2.616], [-8.004, -2.001, -2.616], [-4.002, -2.001, -2.616], [-4.002, 2.001, -2.616], [-12.006, -4.002, -1.308], [-8.004, -4.002, -1.308], [-8.004, 0.0, -1.308], [-4.002, 0.0, -1.308], [0.0, 0.0, -1.308], [-14.007, -4.002, 0.0], [-10.005, -4.002, 0.0], [-10.005, 0.0, 0.0], [-6.003, 0.0, 0.0], [-2.001, 0.0, 0.0], [-2.001, 2.001, 1.549], [-10.005, -6.003, 1.549], [-10.005, -2.001, 1.549], [-6.003, -2.001, 1.549], [-6.003, 2.001, 1.549], [-12.006, -6.003, 3.098], [-12.006, -2.001, 3.098], [-8.004, -2.001, 3.098], [-4.002, -2.001, 3.098], [-4.002, 2.001, 3.098], [-12.006, -4.002, 4.406], [-8.004, -4.002, 4.406], [-8.004, 0.0, 4.406], [-4.002, 0.0, 4.406], [0.0, 0.0, 4.406], [-13.995, -4.084, 5.688], [-10.027, -4.026, 5.749], [-10.011, 0.076, 5.704], [-5.985, -0.005, 5.725], [-2.02, 0.007, 5.723], [-10.09, -1.928, 7.204], [-5.962, 2.004, 7.256], [-10.075, -6.13, 7.242], [-5.927, -1.968, 7.333], [-2.002, 1.976, 7.344], [-8.049, -1.837, 8.701], [-12.012, -6.29, 8.861], [-12.094, -1.967, 8.856], [-4.041, 2.18, 8.885], [-3.882, -2.026, 8.947], [-11.261, -4.167, 9.552], [-8.835, -3.769, 9.697], [-4.049, 0.16, 9.97], [-8.19, -0.11, 10.314], [-15.805, -4.124, 10.776], [-5.893, -0.273, 11.365], [-12.605, -1.944, 11.632], [-2.936, -1.91, 11.706], [-11.989, -4.446, 11.718], [-2.347, 0.653, 11.78], [-10.203, -1.512, 11.986], [-8.389, -3.376, 12.081], [-14.128, -4.942, 12.933], [-7.952, -0.892, 13.016], [-5.302, -2.242, 13.256], [-11.372, -6.264, 13.24], [-4.447, 0.464, 13.478], [-10.462, -3.571, 13.638], [-1.133, -0.342, 13.957], [-7.076, -4.28, 14.134], [-13.022, -2.473, 14.38], [-6.917, 1.456, 14.364], [-2.58, 1.714, 15.318], [-8.619, -2.233, 15.409], [-14.888, -3.707, 15.618], [-8.824, 0.364, 15.662], [-6.133, -1.034, 15.879], [-12.172, -5.058, 15.884], [-3.383, -0.527, 16.016], [-9.382, -4.523, 16.104], [-5.14, 1.678, 16.127], [-11.189, -2.331, 16.178], [-1.029, 0.172, 17.475], [-7.007, -3.815, 17.49], [-14.447, -5.223, 17.776], [-8.413, -1.204, 17.789], [-13.472, -2.617, 17.913], [-7.414, 1.4, 17.907], [-4.151, 0.712, 18.545], [-10.146, -3.294, 18.58], [-5.916, -1.495, 18.603], [-11.957, -5.504, 18.614], [-5.693, 2.75, 19.765], [-11.73, -1.236, 19.732], [-1.872, 1.362, 20.065], [-7.829, -2.601, 20.035], [-9.246, 0.002, 20.27], [-15.25, -4.027, 20.334], [-12.48, -3.574, 20.422], [-6.457, 0.425, 20.419], [-4.246, -1.332, 20.534], [-10.284, -5.359, 20.547], [-4.114, 1.15, 21.906], [-10.078, -2.809, 21.805], [-1.526, -0.237, 22.235], [-7.492, -4.23, 22.161], [-12.586, -5.601, 22.349], [-6.487, -1.613, 22.348], [-7.244, 1.659, 22.94], [-13.229, -2.361, 22.952], [-8.987, -0.52, 22.95], [-15.084, -4.536, 23.096], [-4.734, -0.319, 24.198], [-10.749, -4.282, 23.95]]}}, {"contact_face": "(010)", "contact_strains_percent": [4.5, 0.2], "area_angstrom2": 80.1, "formula": "Ga48Hf25In20P46", "electron_barrier_eV": 0.72, "hole_barrier_eV": 1.02, "interface_energy_J_per_m2": 0.44, "rough_electron_barriers_at_the_semiconductors_upper_and_lower_faces_from_the_field_in_its_middle_eV": [0.47, 0.97], "k_mesh": [6, 2, 1], "largest_force_eV_per_angstrom": 0.097, "relaxation_settled": true, "thickest_mixed_layer_angstrom": 1.4, "contact_atoms": 53, "contact_atoms_over_3.6_angstrom_from_the_semiconductors": 27, "structure_from_the_learned_potential": {"lattice_angstrom": [[4.002, 4.002, 0.0], [-12.006, 8.004, 0.0], [-2.745, 2.901, 36.374]], "species": ["Ga", "Ga", "Ga", "Ga", "Ga", "Ga", "Hf", "Hf", "Hf", "P", "Ga", "Ga", "Hf", "Hf", "Hf", "P", "P", "P", "P", "P", "In", "In", "In", "In", "In", "P", "P", "P", "P", "P", "Ga", "Ga", "Ga", "Ga", "Ga", "P", "P", "P", "P", "P", "In", "In", "In", "In", "In", "P", "P", "P", "P", "P", "Ga", "Ga", "Ga", "Ga", "Ga", "P", "P", "P", "P", "P", "In", "In", "In", "In", "In", "P", "P", "P", "P", "P", "Ga", "Ga", "Ga", "Ga", "Ga", "P", "P", "P", "P", "P", "In", "In", "In", "In", "In", "P", "P", "P", "P", "P", "Ga", "Ga", "Ga", "Ga", "Hf", "P", "P", "P", "P", "P", "Hf", "Ga", "Hf", "Hf", "Ga", "Ga", "Hf", "Hf", "Hf", "Ga", "Ga", "Ga", "Ga", "Ga", "Ga", "Hf", "Hf", "Hf", "Ga", "Ga", "Ga", "Hf", "Hf", "Hf", "Ga", "Ga", "Ga", "Ga", "Ga", "Ga", "Hf", "Hf", "Hf", "Ga", "Ga", "Ga", "Hf", "Hf", "Hf"], "cartesian_positions_angstrom": [[-3.522, 5.562, -14.963], [-9.104, 6.694, -14.958], [1.716, 4.006, -14.935], [-0.812, 4.751, -14.808], [-7.656, 11.403, -14.823], [-6.411, 6.025, -14.7], [-2.798, 2.86, -13.875], [-9.63, 9.336, -13.808], [-4.721, 8.024, -13.637], [-7.091, 9.312, -13.392], [0.082, 2.831, -12.978], [-4.681, 4.851, -12.846], [-1.896, 6.128, -12.704], [3.094, 4.28, -12.476], [-7.96, 7.002, -12.448], [0.516, 5.058, -12.188], [-2.8, 8.453, -11.857], [-10.303, 8.008, -11.562], [-2.84, 4.106, -11.448], [-5.891, 7.873, -11.254], [2.138, 2.313, -10.256], [-2.038, 1.948, -9.98], [-6.062, 10.0, -9.843], [-2.013, 6.138, -9.792], [-6.0, 5.918, -9.683], [0.1, 2.065, -8.537], [-8.086, 10.017, -8.375], [-8.067, 6.015, -8.257], [0.034, 5.984, -8.29], [-3.977, 5.95, -8.208], [-8.036, 8.058, -7.007], [-3.956, 3.94, -6.948], [-4.043, 8.003, -6.965], [0.017, 0.057, -7.138], [0.039, 3.95, -7.059], [-10.039, 8.017, -5.733], [-2.003, 7.998, -5.708], [-6.038, 8.006, -5.695], [2.041, 4.01, -5.752], [-1.945, 3.987, -5.703], [-6.003, 10.005, -4.164], [-2.001, 6.003, -4.164], [-6.003, 6.003, -4.164], [2.001, 2.001, -4.164], [-2.001, 2.001, -4.164], [-8.004, 6.003, -2.616], [0.0, 6.003, -2.616], [-4.002, 6.003, -2.616], [-8.004, 10.005, -2.616], [0.0, 2.001, -2.616], [-8.004, 8.004, -1.308], [-4.002, 4.002, -1.308], [-4.002, 8.004, -1.308], [0.0, 0.0, -1.308], [0.0, 4.002, -1.308], [-10.005, 8.004, 0.0], [-2.001, 8.004, 0.0], [-6.003, 8.004, 0.0], [2.001, 4.002, 0.0], [-2.001, 4.002, 0.0], [-6.003, 10.005, 1.549], [-2.001, 6.003, 1.549], [-6.003, 6.003, 1.549], [2.001, 2.001, 1.549], [-2.001, 2.001, 1.549], [-8.004, 6.003, 3.098], [0.0, 6.003, 3.098], [-4.002, 6.003, 3.098], [-8.004, 10.005, 3.098], [0.0, 2.001, 3.098], [-8.004, 8.004, 4.406], [-4.002, 4.002, 4.406], [-4.002, 8.004, 4.406], [0.0, 0.0, 4.406], [0.0, 4.002, 4.406], [-10.003, 7.92, 5.754], [-2.019, 8.037, 5.695], [-6.008, 8.032, 5.774], [2.014, 4.036, 5.695], [-1.993, 3.964, 5.691], [-9.872, 10.004, 7.128], [-2.063, 5.999, 7.139], [-1.995, 2.002, 7.272], [-6.128, 6.004, 7.292], [-5.928, 9.982, 7.458], [-0.086, 5.998, 8.698], [-4.041, 5.863, 8.707], [0.153, 2.089, 8.769], [-8.06, 9.988, 8.892], [-7.941, 6.015, 9.078], [-3.997, 7.842, 9.9], [-0.002, 0.052, 10.037], [-0.254, 4.096, 10.034], [-4.119, 3.933, 10.05], [2.07, 2.04, 10.769], [-2.192, 3.748, 11.369], [-2.149, 7.924, 11.497], [-9.798, 7.615, 11.657], [-5.466, 7.886, 11.755], [1.185, 4.458, 11.922], [-7.552, 6.332, 11.945], [-7.173, 9.514, 12.089], [3.703, 3.976, 12.688], [-1.389, 5.712, 12.76], [-4.211, 4.496, 13.012], [0.566, 2.477, 13.123], [-2.322, 2.369, 13.709], [-3.77, 7.513, 13.779], [-9.187, 8.883, 13.906], [-5.808, 5.696, 14.635], [-8.445, 6.209, 14.66], [-7.036, 10.747, 14.769], [-0.309, 4.304, 14.875], [2.257, 3.571, 15.044], [-2.878, 5.063, 15.096], [0.307, 1.529, 15.76], [-6.399, 8.203, 15.811], [-0.926, 7.053, 15.672], [-8.662, 9.683, 16.532], [-3.294, 8.543, 16.421], [-1.967, 2.958, 16.471], [0.958, 4.544, 17.334], [-9.726, 7.21, 17.204], [-4.425, 6.013, 17.189], [-1.751, 5.362, 17.944], [3.63, 3.925, 18.014], [-7.094, 6.664, 18.073], [1.544, 1.874, 18.344], [-5.062, 8.684, 18.339], [-3.73, 3.354, 18.309], [-1.086, 2.561, 19.109], [-7.784, 9.234, 19.171], [-2.353, 7.984, 19.095], [-10.658, 7.654, 19.963], [-5.247, 6.462, 19.831], [-0.074, 5.039, 19.875], [2.214, 3.574, 20.463], [-8.209, 6.339, 20.664], [-3.028, 4.956, 20.588]]}, "structure_relaxed_in_r2scan": {"lattice_angstrom": [[4.002, 4.002, 0.0], [-12.006, 8.004, 0.0], [-2.749, 2.891, 36.385]], "species": ["Ga", "Ga", "Ga", "Ga", "Ga", "Ga", "Hf", "Hf", "Hf", "P", "Ga", "Ga", "Hf", "Hf", "Hf", "P", "P", "P", "P", "P", "In", "In", "In", "In", "In", "P", "P", "P", "P", "P", "Ga", "Ga", "Ga", "Ga", "Ga", "P", "P", "P", "P", "P", "In", "In", "In", "In", "In", "P", "P", "P", "P", "P", "Ga", "Ga", "Ga", "Ga", "Ga", "P", "P", "P", "P", "P", "In", "In", "In", "In", "In", "P", "P", "P", "P", "P", "Ga", "Ga", "Ga", "Ga", "Ga", "P", "P", "P", "P", "P", "In", "In", "In", "In", "In", "P", "P", "P", "P", "P", "Ga", "Ga", "Ga", "Ga", "Hf", "P", "P", "P", "P", "P", "Hf", "Ga", "Hf", "Hf", "Ga", "Ga", "Hf", "Hf", "Hf", "Ga", "Ga", "Ga", "Ga", "Ga", "Ga", "Hf", "Hf", "Hf", "Ga", "Ga", "Ga", "Hf", "Hf", "Hf", "Ga", "Ga", "Ga", "Ga", "Ga", "Ga", "Hf", "Hf", "Hf", "Ga", "Ga", "Ga", "Hf", "Hf", "Hf"], "cartesian_positions_angstrom": [[-3.515, 5.579, -14.951], [-9.063, 6.677, -14.968], [1.746, 4.025, -14.938], [-0.803, 4.708, -14.864], [-7.644, 11.4, -14.807], [-6.361, 6.019, -14.688], [-2.754, 2.819, -13.856], [-9.619, 9.332, -13.865], [-4.626, 8.036, -13.57], [-7.041, 9.384, -13.405], [0.07, 2.835, -12.984], [-4.731, 4.765, -12.883], [-1.826, 6.01, -12.727], [3.067, 4.29, -12.45], [-7.924, 7.107, -12.477], [0.547, 5.032, -12.129], [-2.68, 8.226, -11.628], [-10.269, 8.015, -11.583], [-2.878, 4.105, -11.446], [-5.839, 7.868, -11.218], [2.141, 2.312, -10.263], [-2.008, 1.928, -9.973], [-6.065, 10.02, -9.87], [-2.037, 6.102, -9.788], [-6.022, 5.896, -9.69], [0.112, 2.057, -8.509], [-8.084, 10.018, -8.37], [-8.079, 6.024, -8.257], [0.031, 6.007, -8.31], [-3.992, 5.959, -8.207], [-8.046, 8.06, -7.011], [-3.967, 3.951, -6.948], [-4.056, 8.014, -6.968], [0.006, 0.052, -7.126], [0.015, 3.964, -7.066], [-10.045, 8.017, -5.72], [-2.013, 8.0, -5.706], [-6.049, 8.006, -5.69], [2.019, 4.014, -5.746], [-1.956, 3.989, -5.697], [-6.003, 10.005, -4.164], [-2.001, 6.003, -4.164], [-6.003, 6.003, -4.164], [2.001, 2.001, -4.164], [-2.001, 2.001, -4.164], [-8.004, 6.003, -2.616], [0.0, 6.003, -2.616], [-4.002, 6.003, -2.616], [-8.004, 10.005, -2.616], [0.0, 2.001, -2.616], [-8.004, 8.004, -1.308], [-4.002, 4.002, -1.308], [-4.002, 8.004, -1.308], [0.0, 0.0, -1.308], [0.0, 4.002, -1.308], [-10.005, 8.004, 0.0], [-2.001, 8.004, 0.0], [-6.003, 8.004, 0.0], [2.001, 4.002, 0.0], [-2.001, 4.002, 0.0], [-6.003, 10.005, 1.549], [-2.001, 6.003, 1.549], [-6.003, 6.003, 1.549], [2.001, 2.001, 1.549], [-2.001, 2.001, 1.549], [-8.004, 6.003, 3.098], [0.0, 6.003, 3.098], [-4.002, 6.003, 3.098], [-8.004, 10.005, 3.098], [0.0, 2.001, 3.098], [-8.004, 8.004, 4.406], [-4.002, 4.002, 4.406], [-4.002, 8.004, 4.406], [0.0, 0.0, 4.406], [0.0, 4.002, 4.406], [-10.005, 7.937, 5.751], [-2.02, 8.036, 5.687], [-6.011, 8.041, 5.764], [2.018, 4.038, 5.695], [-1.993, 3.956, 5.693], [-9.877, 10.016, 7.156], [-2.047, 5.995, 7.137], [-1.995, 1.993, 7.293], [-6.143, 6.008, 7.282], [-5.948, 9.994, 7.452], [-0.085, 5.996, 8.709], [-4.046, 5.862, 8.674], [0.143, 2.09, 8.787], [-8.065, 9.962, 8.925], [-7.96, 6.018, 9.053], [-4.012, 7.838, 9.87], [0.082, 0.035, 10.012], [-0.305, 4.105, 10.079], [-4.148, 3.953, 10.038], [2.038, 2.116, 10.8], [-2.253, 3.763, 11.376], [-2.144, 7.92, 11.481], [-9.79, 7.617, 11.616], [-5.448, 7.877, 11.749], [1.208, 4.5, 11.909], [-7.542, 6.305, 11.92], [-7.105, 9.504, 12.228], [3.702, 3.993, 12.68], [-1.412, 5.711, 12.76], [-4.307, 4.449, 13.147], [0.532, 2.527, 13.134], [-2.322, 2.383, 13.72], [-3.758, 7.548, 13.808], [-9.225, 8.878, 13.877], [-5.826, 5.746, 14.676], [-8.44, 6.222, 14.648], [-7.053, 10.778, 14.795], [-0.305, 4.324, 14.885], [2.279, 3.576, 15.016], [-2.868, 5.065, 15.098], [0.311, 1.574, 15.79], [-6.402, 8.227, 15.853], [-0.94, 7.082, 15.722], [-8.69, 9.68, 16.51], [-3.328, 8.568, 16.442], [-1.94, 2.996, 16.489], [0.986, 4.558, 17.313], [-9.705, 7.192, 17.219], [-4.41, 6.009, 17.209], [-1.734, 5.356, 17.923], [3.646, 3.931, 18.01], [-7.078, 6.661, 18.096], [1.554, 1.868, 18.358], [-5.05, 8.677, 18.4], [-3.71, 3.355, 18.333], [-1.069, 2.579, 19.136], [-7.779, 9.226, 19.164], [-2.333, 7.959, 19.094], [-10.637, 7.627, 20.007], [-5.255, 6.432, 19.865], [-0.02, 5.091, 19.868], [2.241, 3.54, 20.464], [-8.186, 6.352, 20.699], [-2.983, 4.954, 20.565]]}}, {"contact_face": "(010)", "contact_strains_percent": [3.9, 0.7], "area_angstrom2": 80.1, "formula": "Ga49Hf26In20P45", "electron_barrier_eV": 0.75, "hole_barrier_eV": 0.98, "interface_energy_J_per_m2": 0.42, "rough_electron_barriers_at_the_semiconductors_upper_and_lower_faces_from_the_field_in_its_middle_eV": [0.84, 0.66], "k_mesh": [6, 2, 1], "largest_force_eV_per_angstrom": 0.084, "relaxation_settled": true, "thickest_mixed_layer_angstrom": 2.1, "contact_atoms": 55, "contact_atoms_over_3.6_angstrom_from_the_semiconductors": 24, "structure_from_the_learned_potential": {"lattice_angstrom": [[4.002, 4.002, 0.0], [-12.006, 8.004, 0.0], [-1.642, -1.148, 36.472]], "species": ["Ga", "Ga", "Ga", "Ga", "Ga", "Ga", "Hf", "Hf", "Hf", "P", "Ga", "Ga", "Hf", "Hf", "Hf", "Ga", "P", "P", "P", "P", "Hf", "In", "In", "In", "In", "In", "P", "P", "P", "P", "P", "Ga", "Ga", "Ga", "Ga", "Ga", "P", "P", "P", "P", "P", "In", "In", "In", "In", "In", "P", "P", "P", "P", "P", "Ga", "Ga", "Ga", "Ga", "Ga", "P", "P", "P", "P", "P", "In", "In", "In", "In", "In", "P", "P", "P", "P", "P", "Ga", "Ga", "Ga", "Ga", "Ga", "P", "P", "P", "P", "P", "In", "In", "In", "In", "In", "P", "P", "P", "P", "P", "Ga", "Ga", "Ga", "Ga", "Ga", "P", "Hf", "P", "P", "P", "Hf", "Hf", "Hf", "Ga", "Ga", "P", "Hf", "Hf", "Hf", "Ga", "Ga", "Ga", "Ga", "Ga", "Ga", "Hf", "Hf", "Hf", "Ga", "Ga", "Ga", "Hf", "Hf", "Hf", "Ga", "Ga", "Ga", "Ga", "Ga", "Ga", "Hf", "Hf", "Hf", "Ga", "Ga", "Ga", "Hf", "Hf", "Hf"], "cartesian_positions_angstrom": [[-0.922, 1.947, -15.202], [-7.759, 8.464, -15.081], [-2.29, 7.236, -15.044], [-8.191, 11.406, -15.023], [-1.612, 4.575, -15.049], [-7.091, 5.801, -14.705], [-4.378, 5.256, -14.09], [-5.857, 10.328, -13.879], [1.159, 3.948, -13.899], [-4.687, 7.843, -13.379], [-2.674, 2.79, -13.336], [-8.801, 9.887, -13.089], [0.363, 0.962, -12.807], [-1.295, 5.998, -12.696], [-7.026, 7.556, -12.492], [-6.51, 4.68, -12.175], [-0.725, 3.384, -12.116], [-4.082, 4.093, -11.726], [-9.543, 7.837, -11.668], [2.412, 3.968, -11.515], [-4.069, 6.529, -11.274], [-6.102, 9.552, -10.211], [-1.834, 2.026, -9.977], [-9.937, 9.98, -9.895], [-1.697, 5.954, -9.813], [-6.446, 6.28, -9.738], [-4.043, 6.085, -8.474], [-7.928, 9.958, -8.395], [0.075, 2.002, -8.317], [0.196, 6.025, -8.266], [-8.325, 5.974, -8.252], [-8.071, 8.022, -7.01], [-3.992, 4.077, -7.062], [-4.041, 7.995, -7.003], [0.03, -0.036, -7.063], [0.072, 3.99, -6.982], [-10.033, 8.009, -5.696], [-1.998, 8.008, -5.75], [-6.046, 7.98, -5.716], [2.061, 3.994, -5.711], [-1.982, 4.024, -5.744], [-6.003, 10.005, -4.164], [-2.001, 6.003, -4.164], [-6.003, 6.003, -4.164], [2.001, 2.001, -4.164], [-2.001, 2.001, -4.164], [-8.004, 6.003, -2.616], [0.0, 6.003, -2.616], [-4.002, 6.003, -2.616], [-8.004, 10.005, -2.616], [0.0, 2.001, -2.616], [-8.004, 8.004, -1.308], [-4.002, 4.002, -1.308], [-4.002, 8.004, -1.308], [0.0, 0.0, -1.308], [0.0, 4.002, -1.308], [-10.005, 8.004, 0.0], [-2.001, 8.004, 0.0], [-6.003, 8.004, 0.0], [2.001, 4.002, 0.0], [-2.001, 4.002, 0.0], [-6.003, 10.005, 1.549], [-2.001, 6.003, 1.549], [-6.003, 6.003, 1.549], [2.001, 2.001, 1.549], [-2.001, 2.001, 1.549], [-8.004, 6.003, 3.098], [0.0, 6.003, 3.098], [-4.002, 6.003, 3.098], [-8.004, 10.005, 3.098], [0.0, 2.001, 3.098], [-8.004, 8.004, 4.406], [-4.002, 4.002, 4.406], [-4.002, 8.004, 4.406], [0.0, 0.0, 4.406], [0.0, 4.002, 4.406], [-10.002, 7.971, 5.657], [-2.006, 8.04, 5.798], [-5.987, 7.928, 5.73], [2.002, 4.01, 5.695], [-2.015, 4.053, 5.714], [-5.836, 9.981, 7.171], [1.942, 1.964, 7.172], [-1.996, 2.038, 7.222], [-2.084, 6.015, 7.343], [-5.972, 6.023, 7.44], [-7.944, 9.912, 8.524], [0.015, 5.888, 8.747], [0.003, 1.933, 8.822], [-8.048, 5.972, 8.981], [-4.006, 6.137, 9.115], [3.427, 3.674, 9.825], [-8.129, 8.115, 9.972], [-3.878, 3.9, 9.951], [0.906, 3.948, 10.006], [-4.03, 8.222, 10.769], [-9.896, 8.784, 11.503], [-0.371, 1.725, 11.498], [-2.161, 3.495, 11.481], [-6.408, 8.156, 11.67], [-1.169, 7.178, 11.901], [-7.294, 10.672, 12.41], [-5.925, 5.615, 12.467], [-0.119, 4.798, 12.451], [-3.2, 6.307, 12.921], [-8.495, 7.318, 13.059], [2.402, 4.104, 13.054], [-4.73, 8.686, 13.731], [-3.334, 3.56, 13.779], [-9.985, 9.812, 13.902], [-0.547, 2.756, 14.491], [-6.068, 4.056, 14.73], [-7.352, 9.28, 14.763], [-1.296, 5.472, 14.862], [-12.005, 8.02, 14.922], [-6.693, 6.699, 14.999], [-9.401, 7.273, 15.788], [-4.001, 6.027, 15.666], [1.388, 4.754, 15.635], [-3.842, 8.689, 16.479], [-2.311, 3.436, 16.373], [-9.044, 9.978, 16.512], [-6.472, 8.396, 17.269], [-1.018, 7.113, 17.154], [0.26, 1.766, 17.108], [-7.07, 11.114, 18.067], [-5.703, 5.776, 17.934], [-0.324, 4.476, 17.912], [-8.414, 6.384, 18.334], [-3.003, 5.16, 18.231], [2.326, 3.786, 18.256], [-9.104, 9.022, 19.108], [-3.776, 7.738, 19.154], [-2.377, 2.446, 18.966], [-6.467, 9.336, 19.906], [-5.081, 4.121, 19.757], [0.251, 2.793, 19.79], [-6.685, 6.653, 20.535], [-1.26, 5.412, 20.478], [-11.92, 8.146, 20.587]]}, "structure_relaxed_in_r2scan": {"lattice_angstrom": [[4.002, 4.002, 0.0], [-12.006, 8.004, 0.0], [-1.633, -1.16, 36.419]], "species": ["Ga", "Ga", "Ga", "Ga", "Ga", "Ga", "Hf", "Hf", "Hf", "P", "Ga", "Ga", "Hf", "Hf", "Hf", "Ga", "P", "P", "P", "P", "Hf", "In", "In", "In", "In", "In", "P", "P", "P", "P", "P", "Ga", "Ga", "Ga", "Ga", "Ga", "P", "P", "P", "P", "P", "In", "In", "In", "In", "In", "P", "P", "P", "P", "P", "Ga", "Ga", "Ga", "Ga", "Ga", "P", "P", "P", "P", "P", "In", "In", "In", "In", "In", "P", "P", "P", "P", "P", "Ga", "Ga", "Ga", "Ga", "Ga", "P", "P", "P", "P", "P", "In", "In", "In", "In", "In", "P", "P", "P", "P", "P", "Ga", "Ga", "Ga", "Ga", "Ga", "P", "Hf", "P", "P", "P", "Hf", "Hf", "Hf", "Ga", "Ga", "P", "Hf", "Hf", "Hf", "Ga", "Ga", "Ga", "Ga", "Ga", "Ga", "Hf", "Hf", "Hf", "Ga", "Ga", "Ga", "Hf", "Hf", "Hf", "Ga", "Ga", "Ga", "Ga", "Ga", "Ga", "Hf", "Hf", "Hf", "Ga", "Ga", "Ga", "Hf", "Hf", "Hf"], "cartesian_positions_angstrom": [[-0.939, 1.933, -15.2], [-7.73, 8.46, -15.106], [-2.286, 7.197, -15.04], [-8.223, 11.43, -14.993], [-1.632, 4.586, -14.972], [-7.088, 5.832, -14.722], [-4.369, 5.238, -14.058], [-5.887, 10.381, -13.88], [1.157, 3.983, -13.903], [-4.674, 7.882, -13.351], [-2.679, 2.822, -13.304], [-8.796, 9.847, -13.132], [0.334, 0.981, -12.809], [-1.268, 5.981, -12.67], [-7.026, 7.571, -12.492], [-6.474, 4.664, -12.211], [-0.714, 3.379, -12.094], [-4.045, 4.088, -11.652], [-9.517, 7.934, -11.642], [2.402, 3.887, -11.498], [-4.033, 6.58, -11.27], [-6.132, 9.564, -10.263], [-1.835, 1.969, -10.008], [-9.95, 9.943, -9.847], [-1.693, 5.962, -9.796], [-6.467, 6.237, -9.811], [-4.062, 6.071, -8.497], [-7.924, 9.967, -8.372], [0.053, 1.994, -8.3], [0.209, 6.01, -8.26], [-8.331, 5.987, -8.282], [-8.058, 8.012, -7.016], [-3.997, 4.081, -7.073], [-4.042, 7.994, -7.038], [0.028, -0.039, -7.05], [0.062, 3.982, -6.975], [-10.023, 8.009, -5.693], [-2.006, 8.009, -5.754], [-6.037, 7.983, -5.713], [2.052, 3.994, -5.701], [-1.99, 4.024, -5.737], [-6.003, 10.005, -4.164], [-2.001, 6.003, -4.164], [-6.003, 6.003, -4.164], [2.001, 2.001, -4.164], [-2.001, 2.001, -4.164], [-8.004, 6.003, -2.616], [0.0, 6.003, -2.616], [-4.002, 6.003, -2.616], [-8.004, 10.005, -2.616], [0.0, 2.001, -2.616], [-8.004, 8.004, -1.308], [-4.002, 4.002, -1.308], [-4.002, 8.004, -1.308], [0.0, 0.0, -1.308], [0.0, 4.002, -1.308], [-10.005, 8.004, 0.0], [-2.001, 8.004, 0.0], [-6.003, 8.004, 0.0], [2.001, 4.002, 0.0], [-2.001, 4.002, 0.0], [-6.003, 10.005, 1.549], [-2.001, 6.003, 1.549], [-6.003, 6.003, 1.549], [2.001, 2.001, 1.549], [-2.001, 2.001, 1.549], [-8.004, 6.003, 3.098], [0.0, 6.003, 3.098], [-4.002, 6.003, 3.098], [-8.004, 10.005, 3.098], [0.0, 2.001, 3.098], [-8.004, 8.004, 4.406], [-4.002, 4.002, 4.406], [-4.002, 8.004, 4.406], [0.0, 0.0, 4.406], [0.0, 4.002, 4.406], [-10.003, 7.976, 5.645], [-2.006, 8.024, 5.792], [-5.987, 7.927, 5.725], [2.005, 3.998, 5.693], [-2.012, 4.047, 5.706], [-5.845, 9.983, 7.159], [1.958, 1.949, 7.182], [-1.987, 2.03, 7.217], [-2.095, 5.996, 7.363], [-5.938, 6.009, 7.442], [-7.931, 9.932, 8.539], [0.028, 5.861, 8.731], [0.02, 1.94, 8.812], [-8.042, 6.015, 8.932], [-4.007, 6.113, 9.137], [3.421, 3.706, 9.84], [-8.087, 8.122, 9.974], [-3.886, 3.859, 9.953], [0.907, 3.934, 10.003], [-4.018, 8.371, 10.751], [-9.844, 8.794, 11.504], [-0.34, 1.763, 11.511], [-2.153, 3.544, 11.506], [-6.344, 8.162, 11.654], [-1.155, 7.184, 11.923], [-7.287, 10.677, 12.367], [-5.942, 5.641, 12.504], [-0.103, 4.786, 12.484], [-3.19, 6.364, 12.928], [-8.526, 7.348, 13.078], [2.42, 4.137, 13.054], [-4.725, 8.709, 13.746], [-3.323, 3.59, 13.807], [-10.012, 9.826, 13.905], [-0.576, 2.739, 14.458], [-6.046, 4.097, 14.746], [-7.405, 9.258, 14.732], [-1.296, 5.456, 14.9], [-12.01, 7.996, 14.952], [-6.716, 6.678, 15.022], [-9.44, 7.261, 15.771], [-3.978, 6.049, 15.706], [1.385, 4.774, 15.642], [-3.862, 8.698, 16.475], [-2.343, 3.439, 16.386], [-9.059, 9.981, 16.507], [-6.494, 8.402, 17.248], [-1.058, 7.114, 17.142], [0.257, 1.783, 17.083], [-7.11, 11.103, 18.01], [-5.73, 5.778, 17.892], [-0.337, 4.478, 17.86], [-8.442, 6.388, 18.348], [-3.023, 5.165, 18.276], [2.307, 3.817, 18.276], [-9.14, 9.039, 19.083], [-3.77, 7.744, 19.147], [-2.412, 2.479, 18.977], [-6.521, 9.372, 19.886], [-5.065, 4.087, 19.726], [0.241, 2.781, 19.747], [-6.67, 6.667, 20.499], [-1.247, 5.402, 20.45], [-11.899, 8.126, 20.559]]}}], "notes_on_the_results": {"notes": ["in 3 of its 4 cells the two crystals have mixed, so the interface isn't abrupt: the barrier there is that of the mixed layer found, and not of the contact's own crystal and face, and the interface energy includes the heat of that reaction, as far as this thin cell and short search let it go", "the search could add or remove atoms at the chemical potentials given, as if from a reservoir, and the interface energy includes what that gained; had the two crystals been their only source, with pure elements left over or the alloy's proportions shifted, the same cells would give 0.89 J/m², or less if those elements reacted in turn", "along (001) this ordered alloy is a stack of pure planes, and the search tried only three of each face's four endings, so which parent compound's layer meets the contact, and a surplus of up to a plane, may come from that limit or from only a slight preference"]}, "run_times": ["structure search with the learned potential PET-MAD, 6 runs (139 to 177 atoms): 588 to 711 s each on 16 vCPUs (AMD EPYC).", "r²SCAN relaxation in our DFT code, 4 runs (139 to 158 atoms): 153 to 331 s each on 16 vCPUs (AMD EPYC).", "r²SCAN single point in our DFT code (154 atoms): 1,221 s on 16 vCPUs (AMD EPYC).", "r²SCAN single point in our DFT code, 3 runs (139 to 158 atoms): 186 to 284 s each on 16 vCPUs (AMD EPYC)."]}